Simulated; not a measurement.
{"material": "Hf0.5Zr0.5O2 with Lu on 6.25% of the cation sites and compensating vacancies on 1.56% of the O sites, as a (001) film at +2% biaxial strain", "wanted": "its permittivity, stiffness and piezoelectric constants", "series": ["Hf0.5Zr0.5O2 with 2 X on cation sites and 1 anion vacancy, in a cell of 32 formula units, as a (001) film at +2% strain: the element X changes", "Hf0.5Zr0.5O2 with 2 Lu on cation sites and 1 anion vacancy, in a cell of 32 formula units, as a (001) film: the strain changes", "Fluorite oxides with 2 Lu on cation sites and 1 anion vacancy, in a cell of 32 formula units, as a (001) film at +2% strain: the host changes"], "method": "Plane-wave PAW DFT in our DFT code, at 0 K, in a neutral periodic cell of 32 formula units, Hf15Zr15Lu2O63, with a smooth cutoff centred at 570 eV (510 in HSE06). Structures were searched with the learned potential PET-MAD, and relaxed on the forces of r²SCAN+rVV10. The cations are in one fixed quasi-random arrangement. Vacancies and guest anions are on the lowest sites that a search of each stress-free phase found. The search for the tetragonal phase leans against forms in which Hf and Zr lose their eighth bond, so such a form can lie lower. The film is a bulk cell with no surfaces, whose plane is held at this strain from the same composition's stress-free polar phase (positive is tensile). It can stretch and shear out of that plane. The other phases are clamped to that plane, each in the lowest of the orientations that fit it best. One that wasn't found may last in an orientation that fits less well. Values in r²SCAN, PBEsol and LDA are each relaxed again in that functional, on its own lattice. Gaps are between the last filled and the first empty level on four k-points that include Γ, after a search for lower electronic states, and HSE06's are on the r²SCAN+rVV10 structures. Optical permittivities and Born charges are by perturbation theory, on k-points that our DFT code refines. The ions' harmonic response, the stiffness and the Berry phases are by finite differences on the k-point (¼, ¼, ¼).", "definitions": "Permittivities are relative and at fixed strain, stiffnesses are at fixed field, and piezoelectric constants are the proper ones. All are those of one domain, with no part from moving walls, hopping defects or a change of phase. Axes 1, 2 and 3 are x, y and z, which lie along or near each cell's a, b and c. In the polar phase a is the long axis, and c points along the polarisation as counted from the fluorite structure. The tetragonal phase has a cell like the fluorite's, and its fourfold axis is that of its largest shift, which is usually a. d33f is along the normal of the film, with the plane across it clamped. A mean is a third of the trace. Stiffnesses are the slopes of the stress in the strained state, and C13 is that of σ3. The effective polar frequency is that at which one vibration with all the Born charges' strength would give the ions' part of the permittivity. The shifts are means along axis 3, for a field or a strain along it, and linearity is tested only there. Coordinations are Hoppe's effective ones.", "known_errors": ["Mean errors of r²SCAN+rVV10 against measurements at room temperature, with marks that were set beforehand: monoclinic and polar fluorites' static permittivity, 17% on 4 values (mark 25%); bulk yttria-stabilised zirconia's static permittivity, 21% on 4 values (mark 20%) and 44% on 1 change with doping, which misses; doped tetragonal and cubic films' static permittivity, 41% on 6 values (mark 25%), which misses; yttria-stabilised zirconia's optical permittivity, 9% on 1 value (mark 10%).", "For HfO2 and its alloys alone, the sizes were off by these amounts: static permittivity −31 to +145% (8 values).", "For ZrO2 and its alloys alone, the sizes were off by these amounts: static permittivity −11 to +27% (6 values); optical permittivity +9% (1 value).", "Laboratories differ by up to about half on these permittivities. Stiffnesses, piezoelectric constants, strained films and uncompensated vacancies weren't checked against measurements.", "Against denser k-meshes, in one or two doped cells, the semilocal permittivities, stiffnesses and e33 moved by 0.2% at most, and the shears' e by under 2%, but the one k-point splits tetragonal HfO2's two equal principal values by up to 6%.", "In 16 polar cells VASP, along our DFT code's patterns of shifts, differed on average by 2.9% in the ions' part of ε33, 3.7% in e33 and 0.6% in C33.", "In 3 doped hafnias, the standard deviation between two or three quasi-random arrangements was 0 to 2% in the monoclinic phase's mean static permittivity, 1 to 5% in the polar one's, 18 to 39% in the tetragonal one's and 7 to 43% in e33.", "In 5 doped zirconias, the standard deviation between two or three quasi-random arrangements was 0 to 1% in the monoclinic phase's mean static permittivity, 1 to 10% in the polar one's, 2 to 7% in the tetragonal one's and 3 to 32% in e33."], "doubts": ["Some of these results are doubtful; see the notes after them."], "phases": {"polar orthorhombic (Pca2₁)": {"mean_static_permittivity": {"r²SCAN+rVV10": 24.8, "r²SCAN": 25.8, "PBEsol": 26.3, "LDA": 24.4}, "static_permittivity_normal_to_the_film": {"r²SCAN+rVV10": 25.8, "r²SCAN": 27.0, "PBEsol": 26.8, "LDA": 24.7}, "static_permittivity_11_22_33": {"r²SCAN+rVV10": [21.0, 27.5, 25.8], "r²SCAN": [21.3, 29.2, 27.0], "PBEsol": [22.4, 29.7, 26.8], "LDA": [21.3, 27.2, 24.7]}, "mean_optical_permittivity": {"r²SCAN+rVV10": 4.82, "r²SCAN": 4.78, "PBEsol": 5.24, "LDA": 5.25}, "e33_C_per_m2": {"r²SCAN+rVV10": -1.92, "r²SCAN": -1.86, "PBEsol": -1.85, "LDA": -1.95}, "e31_C_per_m2": {"r²SCAN+rVV10": -2.53, "r²SCAN": -3.03, "PBEsol": -2.48, "LDA": -1.87}, "e32_C_per_m2": {"r²SCAN+rVV10": -1.78, "r²SCAN": -1.88, "PBEsol": -1.73, "LDA": -1.57}, "e15_C_per_m2": {"r²SCAN+rVV10": -0.47, "r²SCAN": -0.58, "PBEsol": -0.49, "LDA": -0.36}, "e24_C_per_m2": {"r²SCAN+rVV10": 0.48, "r²SCAN": 0.43, "PBEsol": 0.51, "LDA": 0.56}, "d33f_pm_per_V": {"r²SCAN+rVV10": -5.49, "r²SCAN": -5.31, "PBEsol": -5.52, "LDA": -5.64}, "C11_C22_C33_GPa": {"r²SCAN+rVV10": [268, 362, 351], "r²SCAN": [224, 356, 351], "PBEsol": [259, 347, 337], "LDA": [317, 370, 347]}, "C23_C13_C12_GPa": {"r²SCAN+rVV10": [110, 80, 85], "r²SCAN": [107, 65, 67], "PBEsol": [108, 80, 84], "LDA": [117, 102, 110]}, "C44_C55_C66_GPa": {"r²SCAN+rVV10": [82, 67, 99], "r²SCAN": [80, 57, 92], "PBEsol": [77, 63, 94], "LDA": [82, 76, 106]}, "gap_eV": {"r²SCAN+rVV10": 3.78, "r²SCAN": 3.87, "PBEsol": 3.4, "LDA": 3.35, "HSE06": 4.91}, "lattice_constants_A": {"r²SCAN+rVV10": [5.36, 5.152, 5.027], "r²SCAN": [5.377, 5.163, 5.044], "PBEsol": [5.353, 5.146, 5.018], "LDA": [5.305, 5.107, 4.97]}, "what_explains_them_in_r²SCAN+rVV10": {"angles_deg": [89.7, 90.0, 90.0], "volume_per_cation_site_A3": 34.7, "density_g_per_cm3": 8.08, "by_element": {"Lu": {"coordination": 6.3, "bond_A": 2.234, "bader_charge_e": 2.21, "mean_born_charge_e": 3.85, "shift_against_O_pm_per_MV_per_cm": 0.98, "shift_against_O_pm_per_percent_of_strain": -1.8}, "Hf": {"coordination": 6.6, "bond_A": 2.143, "bader_charge_e": 2.73, "mean_born_charge_e": 5.21, "shift_against_O_pm_per_MV_per_cm": 0.86, "shift_against_O_pm_per_percent_of_strain": -1.29}, "Zr": {"coordination": 6.5, "bond_A": 2.153, "bader_charge_e": 2.69, "mean_born_charge_e": 5.29, "shift_against_O_pm_per_MV_per_cm": 0.94, "shift_against_O_pm_per_percent_of_strain": -1.33}, "O": {"coordination": 3.3, "bond_A": 2.151, "bader_charge_e": -1.36, "mean_born_charge_e": -2.62}}, "mean_stress_in_the_plane_GPa": 8.2, "anions'_mean_polar_shift_A": 0.253, "vacancies'_and_guest_anions'_sites": [{"what": "anion vacancy", "bonded_sites": ["Hf", "Lu", "Zr"], "nearest_dopant_A": 2.1}], "effective_polar_frequency_per_cm": 284, "ions'_part_of_the_permittivity_33": {"linear": 21.1, "between fields of ±1 MV/cm": 21.1}, "with_the_ions_clamped": {"e33_C_per_m2": 0.55, "C33_GPa": 412}, "ions'_part_of_e33_C_per_m2": {"linear": -2.47, "between strains of ±0.5%": -2.48}}}, "tetragonal (P4₂/nmc)": {"orientation": "It has its fourfold axis in the film's plane.", "mean_static_permittivity": {"r²SCAN+rVV10": 17.4}, "static_permittivity_normal_to_the_film": {"r²SCAN+rVV10": 19.1}, "static_permittivity's_principal_values": {"r²SCAN+rVV10": [13.9, 18.7, 19.7]}, "mean_optical_permittivity": {"r²SCAN+rVV10": 4.6}, "gap_eV": {"r²SCAN+rVV10": 4.37, "HSE06": 5.57}, "lattice_constants_A": {"r²SCAN+rVV10": [5.36, 5.152, 5.147]}, "share_of_Hf_and_Zr_with_eight_bonds_of_those_that_vacancies_allow": {"r²SCAN+rVV10": 0.0}, "no_value": {"r²SCAN": "It distorted past our own limits for counting it as that phase. It ended 0.42 Å rms from the pure tetragonal phase, with 8 atoms over 0.7 Å from its sites, and 27% of the way to the antipolar phase.", "PBEsol": "It distorted past our own limits for counting it as that phase. It ended 0.43 Å rms from the pure tetragonal phase, with 10 atoms over 0.7 Å from its sites, and 28% of the way to the antipolar phase.", "LDA": "It distorted past our own limits for counting it as that phase. It ended 0.43 Å rms from the pure tetragonal phase, with 8 atoms over 0.7 Å from its sites, and 28% of the way to the antipolar phase."}, "what_explains_them_in_r²SCAN+rVV10": {"angles_deg": [90.1, 81.0, 90.0], "volume_per_cation_site_A3": 35.1, "density_g_per_cm3": 7.99, "by_element": {"Lu": {"coordination": 6.7, "bond_A": 2.236, "bader_charge_e": 2.22, "mean_born_charge_e": 3.8, "shift_against_O_pm_per_MV_per_cm": 0.56}, "Hf": {"coordination": 6.4, "bond_A": 2.115, "bader_charge_e": 2.71, "mean_born_charge_e": 5.06, "shift_against_O_pm_per_MV_per_cm": 0.57}, "Zr": {"coordination": 6.4, "bond_A": 2.129, "bader_charge_e": 2.68, "mean_born_charge_e": 5.15, "shift_against_O_pm_per_MV_per_cm": 0.58}, "O": {"coordination": 3.3, "bond_A": 2.129, "bader_charge_e": -1.35, "mean_born_charge_e": -2.55}}, "mean_stress_in_the_plane_GPa": 0.0, "anions'_mean_tetragonal_shift_along_a_b_c_A": [0.39, 0.0, 0.0], "vacancies'_and_guest_anions'_sites": [{"what": "anion vacancy", "bonded_sites": ["Hf", "Zr", "Zr"], "nearest_dopant_A": 4.2}], "effective_polar_frequency_per_cm": 346, "ions'_part_of_the_permittivity_33": {"linear": 14.4, "between fields of ±1 MV/cm": 14.4}}}, "monoclinic (P2₁/c)": {"orientation": "It has its long axis (when stress-free) in the film's plane and its twofold axis in the film's plane.", "mean_static_permittivity": {"r²SCAN+rVV10": 18.1, "r²SCAN": 18.6, "PBEsol": 19.0, "LDA": 18.0}, "static_permittivity_normal_to_the_film": {"r²SCAN+rVV10": 20.3, "r²SCAN": 20.8, "PBEsol": 21.4, "LDA": 20.3}, "static_permittivity's_principal_values": {"r²SCAN+rVV10": [15.5, 18.6, 20.3], "r²SCAN": [15.9, 19.1, 20.8], "PBEsol": [16.3, 19.5, 21.4], "LDA": [15.4, 18.4, 20.3]}, "mean_optical_permittivity": {"r²SCAN+rVV10": 4.65, "r²SCAN": 4.62, "PBEsol": 5.04, "LDA": 5.05}, "gap_eV": {"r²SCAN+rVV10": 3.81, "r²SCAN": 3.89, "PBEsol": 3.41, "LDA": 3.35, "HSE06": 4.94}, "lattice_constants_A": {"r²SCAN+rVV10": [5.36, 5.152, 5.147], "r²SCAN": [5.377, 5.163, 5.161], "PBEsol": [5.353, 5.146, 5.144], "LDA": [5.305, 5.107, 5.103]}, "what_explains_them_in_r²SCAN+rVV10": {"angles_deg": [90.1, 99.4, 90.0], "volume_per_cation_site_A3": 35.06, "density_g_per_cm3": 7.998, "by_element": {"Lu": {"coordination": 6.3, "bond_A": 2.202, "bader_charge_e": 2.2, "mean_born_charge_e": 3.78, "shift_against_O_pm_per_MV_per_cm": 0.47}, "Hf": {"coordination": 6.6, "bond_A": 2.124, "bader_charge_e": 2.72, "mean_born_charge_e": 5.14, "shift_against_O_pm_per_MV_per_cm": 0.59}, "Zr": {"coordination": 6.6, "bond_A": 2.138, "bader_charge_e": 2.68, "mean_born_charge_e": 5.23, "shift_against_O_pm_per_MV_per_cm": 0.63}, "O": {"coordination": 3.4, "bond_A": 2.136, "bader_charge_e": -1.36, "mean_born_charge_e": -2.59}}, "mean_stress_in_the_plane_GPa": 0.1, "vacancies'_and_guest_anions'_sites": [{"what": "anion vacancy", "bonded_sites": ["Hf", "Lu", "Zr"], "nearest_dopant_A": 2.0}], "effective_polar_frequency_per_cm": 344, "ions'_part_of_the_permittivity_33": {"linear": 15.5, "between fields of ±1 MV/cm": 15.6}}}}, "changes": {"from": "Hf0.5Zr0.5O2 with Lu on 6.25% of the cation sites and compensating vacancies on 1.56% of the O sites, as a (001) film at 0% biaxial strain", "the polar phase's static permittivity normal to the film": {"r²SCAN+rVV10": 1.7, "r²SCAN": 2.2, "PBEsol": 1.9, "LDA": 1.1, "methods_agree_on_the_sign": "yes"}, "the polar phase's e33, in C/m²": {"r²SCAN+rVV10": -0.58, "r²SCAN": -0.68, "PBEsol": -0.59, "LDA": -0.51, "methods_agree_on_the_sign": "yes"}, "the polar phase's d33 with its plane clamped, in pm/V": {"r²SCAN+rVV10": -1.99, "r²SCAN": -2.24, "PBEsol": -2.1, "LDA": -1.88, "methods_agree_on_the_sign": "yes"}, "the tetragonal phase's static permittivity normal to the film, with its fourfold axis in the film's plane": {"r²SCAN+rVV10": -24.8, "methods_agree_on_the_sign": "only one method", "note": "In at least one method the other case's tetragonal cell is far from its pure phase."}}, "r²SCAN+rVV10_structure_of_the_polar_phase": {"cell_A": [[10.721, 0.0, 0.0], [0.0, 10.303, 0.0], [0.005, 0.056, 10.053]], "fractional_positions": {"Lu": "0.9873 0.9945 0.9986; 0.7711 0.4784 0.7413", "Hf": "0.9850 0.9909 0.5015; 0.0182 0.7578 0.2499; 0.9838 0.4932 0.4964; 0.0162 0.2563 0.7509; 0.7352 0.7576 0.5002; 0.7334 0.2554 0.4974; 0.4984 0.7635 0.7417; 0.5139 0.7575 0.2495; 0.4865 0.4918 0.0025; 0.4870 0.4899 0.5037; 0.5163 0.2573 0.7511; 0.2655 0.9918 0.2476; 0.2344 0.7568 0.9996; 0.2327 0.7574 0.4984; 0.2333 0.2598 0.0028", "Zr": "0.0157 0.7548 0.7504; 0.9856 0.4923 0.9997; 0.0166 0.2577 0.2487; 0.7673 0.9916 0.7471; 0.7674 0.9957 0.2558; 0.7416 0.7683 0.0195; 0.7640 0.4935 0.2502; 0.7360 0.2569 0.0013; 0.4846 0.9929 0.9974; 0.4839 0.9951 0.4977; 0.5138 0.2584 0.2495; 0.2592 0.9938 0.7501; 0.2662 0.4894 0.7501; 0.2665 0.4937 0.2513; 0.2332 0.2561 0.4995", "O": "0.8549 0.8524 0.8747; 0.8876 0.8564 0.6258; 0.8634 0.8587 0.3795; 0.8833 0.8537 0.1329; 0.9267 0.5958 0.8258; 0.8242 0.5950 0.5635; 0.9351 0.5916 0.3178; 0.8145 0.5914 0.0669; 0.8714 0.3456 0.8768; 0.8899 0.3534 0.6213; 0.8593 0.3599 0.3756; 0.8880 0.3632 0.1271; 0.9304 0.0896 0.8086; 0.8146 0.0875 0.5655; 0.9342 0.0924 0.3247; 0.8150 0.0960 0.0798; 0.6098 0.8577 0.8780; 0.6333 0.8872 0.6278; 0.6098 0.8873 0.3777; 0.6361 0.8977 0.1295; 0.5805 0.6464 0.5944; 0.6832 0.6607 0.3238; 0.5736 0.6548 0.0755; 0.6124 0.3915 0.8756; 0.6332 0.3803 0.6207; 0.6116 0.3928 0.3745; 0.6370 0.3903 0.1254; 0.6780 0.1504 0.8265; 0.5670 0.1539 0.5743; 0.6796 0.1580 0.3247; 0.5644 0.1580 0.0719; 0.3584 0.8579 0.8714; 0.3817 0.8589 0.6195; 0.3598 0.8572 0.3712; 0.3901 0.8578 0.1218; 0.4448 0.5948 0.8279; 0.3258 0.5976 0.5774; 0.4357 0.5952 0.3293; 0.3225 0.5945 0.0748; 0.3648 0.3582 0.8761; 0.3891 0.3583 0.6266; 0.3635 0.3609 0.3776; 0.3867 0.3588 0.1258; 0.4332 0.0879 0.8185; 0.3163 0.0923 0.5719; 0.4317 0.0915 0.3208; 0.3182 0.0910 0.0703; 0.1154 0.8839 0.8718; 0.1362 0.8905 0.6221; 0.1113 0.8913 0.3752; 0.1429 0.8862 0.1280; 0.1850 0.6519 0.8254; 0.0724 0.6539 0.5728; 0.1828 0.6573 0.3245; 0.0681 0.6589 0.0727; 0.1151 0.3907 0.8757; 0.1385 0.3907 0.6258; 0.1118 0.3908 0.3755; 0.1403 0.3970 0.1257; 0.1811 0.1573 0.8263; 0.0680 0.1554 0.5733; 0.1845 0.1565 0.3219; 0.0722 0.1678 0.0750"}}, "notes_on_the_results": {"doubts": ["In r²SCAN+rVV10 the tetragonal cell has distorted with the cell's own period, and only 0% of the Hf and Zr that could have eight bonds keep them. That can halve its permittivity."]}, "run_times": ["one phase's search with PET-MAD, and its r²SCAN+rVV10 relaxations in our DFT code, 6 runs (95 atoms): 791 to 2,570 s each on 4 vCPUs (AMD EPYC).", "one phase's r²SCAN+rVV10 relaxations in our DFT code as a clamped film, with starts and steps from PET-MAD, 3 runs (95 atoms): 193 to 403 s each on 4 vCPUs (AMD EPYC).", "r²SCAN+rVV10 relaxations and responses to fields and strains, for 3 phases, in our DFT code (95 atoms): 6,160 s on 16 vCPUs (Intel Xeon).", "the phases relaxed again in r²SCAN, in our DFT code, with steps from PET-MAD (95 atoms): 311 s on 8 vCPUs (Intel Xeon).", "r²SCAN relaxations and responses to fields and strains, for 2 phases, in our DFT code (95 atoms): 2,132 s on 16 vCPUs (Intel Xeon).", "the phases relaxed again in PBEsol, in our DFT code, with steps from PET-MAD (95 atoms): 248 s on 8 vCPUs (Intel Xeon).", "PBEsol relaxations and responses to fields and strains, for 2 phases, in our DFT code (95 atoms): 1,164 s on 16 vCPUs (AMD EPYC).", "the phases relaxed again in LDA, in our DFT code, with steps from PET-MAD (95 atoms): 233 s on 8 vCPUs (Intel Xeon).", "LDA relaxations and responses to fields and strains, for 2 phases, in our DFT code (95 atoms): 964 s on 16 vCPUs (AMD EPYC).", "HSE06 single points in our DFT code, with a search for lower electronic states (95 atoms): 32 s on one H100."]}